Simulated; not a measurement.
{"formula": "Nb14AlSn", "space_group": "P4/mmm", "property": "plasma frequency and Fermi velocity", "method": {"name": "r²SCAN", "program": "The DFT code and BoltzTraP2 26.3.1", "known_error": "In our tests on 28 metals, its plasma frequencies missed the measured ones by 13% in the median and were mostly too high, most of all in the magnets Fe and FeSn, at 1.7 and 2.6 times the measured."}, "notes": ["BoltzTraP2 interpolated the bands from 189 irreducible k-points. The sums over the Fermi surface are at 300 K, without spin–orbit coupling. The plasma frequency is Drude's, unscreened. All electrons are taken to have one mean free path λ, which isn't calculated. Correlations that make electrons heavier are left out."], "structure": {"cell": {"a": 6.632, "c": 6.597}, "sites": [["Nb", "1a", 0, 0, 0], ["Nb", "1c", 0.5, 0.5, 0], ["Nb", "2e", 0, 0.5, 0.5], ["Nb", "2f", 0, 0.5, 0], ["Nb", "8r", 0.2464, 0.2464, 0.2402], ["Al", "1b", 0, 0, 0.5], ["Sn", "1d", 0.5, 0.5, 0.5]], "relaxed_in": "r²SCAN", "starting_structure": "a calculated one from the Alexandria database"}, "values": {"plasma_frequency_eV": 4.49, "rms_fermi_velocity_1e5_m_per_s": 3.8, "resistivity_times_mean_free_path_1e-16_ohm_m2": 9.8, "lowest_plasma_frequency_eV": 4.38, "highest_plasma_frequency_eV": 4.71, "resistivity_times_mean_free_path_along_best_axis_1e-16_ohm_m2": 9.14, "resistivity_times_mean_free_path_along_worst_axis_1e-16_ohm_m2": 10.2}, "ground_state": {"method": "r²SCAN", "program": "dft", "energy_above_hull_meV_per_atom": 55, "magnetic_order": "none"}, "notes_on_the_results": {"notes": ["The plasma frequency is 4.38 eV in the ab plane and 4.71 along c, with a root mean square of 4.49. On their own k-mesh, these sums have 0.97 states per eV and atom at the Fermi level.", "The resistivity times λ is 10.2 × 10⁻¹⁶ Ω m² in the ab plane and 9.14 along c, with a harmonic mean of 9.80."]}, "run_times": {"this_property": ["r²SCAN single point with band energies, 5 runs (16 atoms, 150 k-points): from 9 s (bands at 36 k-points) to 68 s (bands at 320 k-points) on 16 vCPUs, summing to 2.1 min.", "BoltzTraP2, band interpolation and Boltzmann transport, 3 runs (16 atoms, 13 bands): from 3 s (36 irreducible k-points) to 4 s (189 irreducible k-points) on 4 vCPUs (AMD EPYC), summing to 11 s.", "Together these used 34 vCPU-minutes."]}}